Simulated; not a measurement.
{"material": "amorphous SiO₂/largely crystalline HfO₂ with an oxide layer of 75% In and 25% V", "family": "dipole layers between amorphous silica and largely crystalline hafnia", "design": {"dopant": "In", "codopant": "V", "share": 25}, "added_cations_1e14_per_cm2": {"In": 5.44, "V": 1.81}, "method": "Learned potentials made this structure. NEP89 quenched the two films, and PET-MAD relaxed them, and then, with every mass set to 25 u, melted the middle of the stack at 5000 K, held it at 3200 K for 4.5 ps, cooled it to 1400 K in 9 ps and then to 100 K, and relaxed it. r²SCAN at 500 eV (PAW, Γ point, dipole correction) then relaxed it for up to 12 steps, towards 0.12 eV/Å. Atoms tagged 0 stayed where the potentials put them, and those tagged 2 moved as one body. The undoped stacks' and crystalline oxides' values were calculated beforehand in the DFT code, with the same PAW files. A threshold shift is the vacuum step of a blank, which is the same stack with a layer of HfO₂, less this stack's.", "check_against_measurements": "This method missed its check: for six elements, differences between mean shifts were 0.32 V off, where 0.25 was allowed and predicting no change gives 0.44. That supports a large change's direction, and not its size. The other quantities are unchecked. No measured shift was compared for In. No measured shift was compared for V.", "limits": "There is no silicon channel, gate metal or fixed charge, and the layer was put at the interface by hand. The potentials have no explicit long-range electrostatics. PET-MAD's energies favour large dipoles more than r²SCAN's do, so it probably exaggerates differences between layers. The slab's free faces can set its gap. The melt's height is fixed by an assumed volume for each oxide, which the added thickness mostly repeats.", "note": "This is one small glass. Its step scatters from glass to glass by 0.6 to 1.2 V, depending on the layer, so only the mean of many is a prediction. A state's shares are as the DFT code divides it among the atoms, and another division would give other shares.", "zero_of_the_shifts": "The blank only adds HfO₂ to HfO₂, which should shift nothing, yet its vacuum step lies 0.26 ± 0.05 V from that of the stack with no layer, for an unknown cause. So the zero of these shifts is unsure by about that much, and those from the blank were mostly more negative than the measured ones. This layer's mean shift is negative from the blank and positive from the stack with no layer, so the calculation doesn't show which way it moves a threshold.", "threshold_shift_of_all_cells_V": {"mean": -0.093, "standard_error": 0.066, "cells": 123, "mean_from_the_stack_with_no_layer": 0.174}, "r2SCAN": {"vacuum_step_hafnia_less_silica_eV": -1.575, "slab_gap_eV": 2.49, "highest_filled_state_shares": {"O": 0.95, "Si": 0.0, "Hf": 0.04, "V": 0.01, "In": 0.01}, "lowest_empty_state_shares": {"O": 0.27, "Si": 0.0, "Hf": 0.04, "V": 0.69, "In": 0.01}, "threshold_shift_V": 0.298, "largest_force_left_eV_per_angstrom": 0.114, "dopants": {"In": {"effective_coordination_number": 4.39, "oxygen_bond_angstrom": 2.1, "share_of_its_oxygens_on_Si": 0.41, "share_of_its_oxygens_on_Hf": 0.45}, "V": {"effective_coordination_number": 3.94, "oxygen_bond_angstrom": 1.741, "share_of_its_oxygens_on_Si": 0.22, "share_of_its_oxygens_on_Hf": 0.44}}, "Si_O_Si_bridges": 43, "oxygens_on_one_Si": 11, "O_O_bonds": 0}, "structure_from_the_learned_potentials": {"cell_angstrom": [10.5, 10.5, 29.0], "elements": "O O O O O O Si O Si Si Si O O O O O Si Si Si O O O O O O Si Si Si O O O Si O O O O Si O O O O Si O O O O Si Si O O Si Si O O Si O O O O O Si Si Si Si O O O Si O O O Si O O Hf O O Hf Hf Hf O O O Hf O O O O Hf O O O Hf O O Hf O O O O Hf O Hf O O Hf O O O O O O Hf Hf Hf O Hf Hf O O O Hf Hf O Hf O O O Hf O Hf O O O O O O O O Hf Hf O O Hf O O V In In O O O In O O O O In In O O O In V O O", "tags": "0100011001001011101011011001110111101000011011110111000011000001101010102222111211211221221221212221112212222111221111111222111212112121212222111111111111111111111111", "positions_angstrom": [[2.609, 7.785, 8.255], [6.17, 7.908, 11.704], [5.663, 5.964, 8.472], [4.306, 8.141, 6.307], [8.296, 1.01, 6.143], [8.668, 8.626, 11.775], [9.025, 0.881, 12.016], [8.242, 5.737, 7.467], [5.286, 4.387, 8.406], [9.272, 3.807, 11.531], [10.488, 8.053, 6.421], [6.395, 3.799, 7.396], [2.523, 4.04, 12.943], [2.153, 3.563, 5.687], [5.468, 3.85, 9.931], [1.359, 9.853, 9.261], [1.564, 4.824, 11.896], [8.825, 5.439, 5.98], [1.276, 8.259, 9.03], [3.838, 4.085, 7.744], [5.21, 0.729, 10.46], [2.108, 6.317, 12.331], [0.274, 1.742, 5.976], [7.464, 0.758, 11.727], [7.943, 8.157, 14.112], [6.728, 1.001, 6.474], [0.624, 3.317, 6.221], [3.082, 1.638, 15.323], [7.745, 7.051, 9.747], [9.966, 0.427, 10.801], [6.477, 1.127, 8.101], [5.95, 0.048, 9.206], [10.452, 4.732, 12.191], [7.12, 9.574, 9.772], [5.767, 2.593, 12.222], [6.797, 8.0, 7.491], [0.748, 3.448, 9.368], [1.538, 8.068, 5.903], [9.853, 0.628, 8.171], [2.889, 5.972, 6.232], [6.051, 10.086, 6.05], [1.499, 7.805, 11.965], [1.252, 1.917, 9.538], [4.785, 4.361, 5.327], [5.243, 0.112, 13.072], [1.714, 4.396, 10.308], [5.876, 1.011, 11.923], [0.345, 0.58, 9.449], [9.567, 6.902, 5.683], [9.749, 3.553, 9.997], [9.327, 8.791, 13.395], [7.457, 8.323, 10.756], [9.976, 4.324, 5.651], [4.895, 9.647, 8.371], [7.15, 6.618, 8.284], [6.222, 2.207, 5.49], [3.876, 1.744, 16.778], [1.012, 7.562, 10.439], [7.487, 4.775, 5.218], [0.604, 3.731, 7.775], [3.409, 4.463, 6.21], [5.507, 8.925, 7.053], [6.265, 3.812, 5.776], [6.113, 3.949, 11.422], [2.66, 8.881, 12.115], [0.049, 7.833, 8.072], [9.322, 2.428, 12.399], [2.859, 7.511, 6.671], [5.452, 5.087, 12.376], [9.984, 9.557, 6.072], [9.3, 0.047, 13.416], [9.77, 0.587, 6.564], [8.696, 3.489, 21.768], [1.703, 8.74, 21.775], [6.947, 10.154, 22.254], [3.447, 1.094, 23.782], [0.01, 4.69, 20.119], [3.691, 0.78, 18.645], [1.664, 3.167, 19.67], [5.198, 2.241, 23.356], [10.211, 0.918, 16.488], [9.05, 4.517, 18.001], [3.452, 8.785, 23.734], [10.32, 0.704, 18.511], [4.82, 4.12, 17.689], [1.7, 6.018, 21.966], [6.949, 6.344, 23.778], [10.425, 7.316, 19.984], [6.948, 4.904, 22.252], [1.699, 3.49, 21.771], [1.542, 4.359, 17.954], [5.202, 3.487, 21.77], [3.448, 10.153, 22.257], [6.984, 7.38, 19.686], [8.698, 8.738, 21.772], [3.993, 5.025, 13.968], [10.45, 6.344, 23.78], [5.197, 0.766, 21.968], [6.949, 1.095, 23.778], [9.143, 7.367, 17.867], [10.42, 5.923, 18.39], [3.348, 9.692, 20.015], [8.698, 2.241, 23.353], [3.45, 3.536, 23.728], [1.622, 2.306, 15.229], [1.701, 7.489, 23.358], [1.699, 0.768, 21.967], [10.448, 1.096, 23.78], [3.45, 6.342, 23.778], [3.474, 2.2, 20.064], [8.733, 9.789, 18.226], [3.406, 4.745, 19.905], [10.449, 10.155, 22.256], [3.449, 4.904, 22.252], [8.671, 8.385, 19.668], [6.964, 9.957, 20.073], [5.12, 3.498, 19.676], [3.308, 5.661, 17.929], [6.926, 4.28, 20.093], [2.834, 0.068, 15.006], [8.393, 1.801, 18.502], [5.199, 7.49, 23.354], [1.699, 2.241, 23.356], [10.448, 8.786, 23.731], [5.363, 8.477, 19.65], [1.288, 9.607, 17.874], [10.013, 8.848, 15.085], [8.698, 0.765, 21.966], [1.525, 8.549, 19.562], [5.197, 8.738, 21.769], [6.97, 0.394, 18.118], [5.176, 9.816, 18.113], [5.199, 6.016, 21.963], [10.408, 2.186, 19.931], [6.946, 8.787, 23.728], [1.765, 1.536, 18.408], [6.949, 3.538, 23.73], [5.666, 4.48, 15.149], [10.446, 3.537, 23.727], [10.448, 4.905, 22.253], [8.699, 7.49, 23.357], [8.7, 6.017, 21.966], [0.012, 9.889, 20.13], [8.77, 3.461, 19.589], [7.621, 6.133, 16.071], [8.41, 5.406, 13.739], [5.238, 3.179, 16.156], [1.046, 9.967, 15.781], [6.748, 6.6, 13.334], [8.839, 3.325, 15.357], [1.766, 6.941, 18.256], [7.353, 10.247, 16.156], [8.522, 1.304, 15.4], [0.266, 8.146, 12.924], [4.144, 2.722, 14.643], [7.718, 4.273, 11.377], [4.722, 6.985, 13.966], [4.512, 8.746, 12.824], [8.338, 8.321, 16.233], [5.582, 1.729, 18.907], [4.374, 7.099, 18.651], [3.034, 5.271, 15.794], [1.205, 4.124, 15.839], [8.713, 5.07, 15.375], [6.556, 2.207, 16.352], [10.353, 5.63, 15.922]]}, "structure_after_r2SCAN": {"cell_angstrom": [10.5, 10.5, 29.0], "elements": "O O O O O O Si O Si Si Si O O O O O Si Si Si O O O O O O Si Si Si O O O Si O O O O Si O O O O Si O O O O Si Si O O Si Si O O Si O O O O O Si Si Si Si O O O Si O O O Si O O Hf O O Hf Hf Hf O O O Hf O O O O Hf O O O Hf O O Hf O O O O Hf O Hf O O Hf O O O O O O Hf Hf Hf O Hf Hf O O O Hf Hf O Hf O O O Hf O Hf O O O O O O O O Hf Hf O O Hf O O V In In O O O In O O O O In In O O O In V O O", "tags": "0100011001001011101011011001110111101000011011110111000011000001101010102222111211211221221221212221112212222111221111111222111212112121212222111111111111111111111111", "positions_angstrom": [[2.609, 7.785, 8.255], [6.12, 7.902, 11.657], [5.663, 5.964, 8.472], [4.306, 8.141, 6.307], [8.296, 1.01, 6.143], [8.679, 8.595, 11.677], [9.012, 0.916, 11.973], [8.242, 5.737, 7.467], [5.286, 4.387, 8.406], [9.18, 3.83, 11.469], [10.488, 8.053, 6.421], [6.395, 3.799, 7.396], [2.263, 4.031, 12.962], [2.153, 3.563, 5.687], [5.387, 3.788, 9.898], [1.358, 9.846, 9.268], [1.422, 4.866, 11.858], [8.825, 5.439, 5.98], [1.277, 8.255, 9.023], [3.838, 4.085, 7.744], [5.18, 0.717, 10.454], [2.062, 6.32, 12.342], [0.274, 1.742, 5.976], [7.458, 0.854, 11.629], [7.819, 8.074, 13.91], [6.728, 1.001, 6.474], [0.624, 3.317, 6.221], [2.837, 1.381, 15.076], [7.734, 7.026, 9.744], [9.977, 0.419, 10.8], [6.477, 1.127, 8.101], [5.941, 0.05, 9.203], [10.309, 4.848, 12.084], [7.107, 9.572, 9.76], [5.698, 2.596, 12.22], [6.797, 8.0, 7.491], [0.711, 3.442, 9.36], [1.538, 8.068, 5.903], [9.853, 0.628, 8.171], [2.889, 5.972, 6.232], [6.051, 10.086, 6.05], [1.522, 7.84, 11.914], [1.239, 1.922, 9.544], [4.785, 4.361, 5.327], [5.336, 0.11, 13.08], [1.65, 4.42, 10.294], [5.868, 1.029, 11.896], [0.347, 0.577, 9.446], [9.567, 6.902, 5.683], [9.698, 3.529, 9.954], [9.252, 8.736, 13.284], [7.417, 8.303, 10.724], [9.976, 4.324, 5.651], [4.895, 9.647, 8.371], [7.15, 6.618, 8.284], [6.222, 2.207, 5.49], [3.539, 1.512, 16.569], [1.013, 7.52, 10.413], [7.487, 4.775, 5.218], [0.604, 3.731, 7.775], [3.409, 4.463, 6.21], [5.507, 8.925, 7.053], [6.265, 3.812, 5.776], [6.023, 3.925, 11.378], [2.738, 8.854, 11.955], [0.049, 7.833, 8.072], [9.332, 2.462, 12.354], [2.859, 7.511, 6.671], [5.311, 5.085, 12.267], [9.984, 9.557, 6.072], [9.181, 0.014, 13.352], [9.77, 0.587, 6.564], [8.315, 3.215, 21.507], [1.322, 8.466, 21.514], [6.566, 9.88, 21.992], [3.066, 0.82, 23.521], [-0.364, 4.428, 19.843], [3.3, 0.516, 18.409], [1.292, 2.919, 19.404], [4.817, 1.967, 23.095], [9.868, 0.733, 16.278], [8.639, 4.295, 17.723], [3.071, 8.511, 23.472], [9.942, 0.464, 18.286], [4.435, 3.869, 17.46], [1.319, 5.744, 21.704], [6.568, 6.071, 23.516], [10.062, 7.049, 19.741], [6.567, 4.63, 21.99], [1.318, 3.216, 21.509], [1.205, 4.097, 17.668], [4.82, 3.213, 21.508], [3.067, 9.879, 21.995], [6.62, 7.135, 19.416], [8.317, 8.464, 21.51], [3.792, 5.126, 13.825], [10.069, 6.07, 23.518], [4.816, 0.492, 21.706], [6.568, 0.821, 23.516], [8.815, 7.112, 17.621], [10.074, 5.656, 18.122], [2.983, 9.438, 19.783], [8.316, 1.968, 23.092], [3.069, 3.262, 23.466], [1.353, 2.018, 14.988], [1.32, 7.215, 23.096], [1.318, 0.494, 21.706], [10.067, 0.822, 23.519], [3.069, 6.069, 23.517], [3.09, 1.944, 19.812], [8.359, 9.528, 17.951], [3.023, 4.482, 19.676], [10.068, 9.881, 21.994], [3.068, 4.63, 21.99], [8.313, 8.119, 19.41], [6.603, 9.705, 19.81], [4.742, 3.223, 19.426], [2.954, 5.423, 17.725], [6.546, 4.011, 19.838], [2.626, -0.192, 14.749], [8.014, 1.544, 18.273], [4.818, 7.216, 23.092], [1.318, 1.967, 23.094], [10.067, 8.512, 23.47], [5.005, 8.243, 19.401], [0.985, 9.381, 17.651], [9.813, 8.678, 14.957], [8.317, 0.491, 21.704], [1.162, 8.282, 19.314], [4.816, 8.464, 21.507], [6.58, 0.156, 17.855], [4.802, 9.56, 17.848], [4.818, 5.742, 21.702], [10.029, 1.946, 19.674], [6.565, 8.513, 23.466], [1.388, 1.292, 18.162], [6.568, 3.264, 23.468], [5.332, 4.299, 14.96], [10.065, 3.263, 23.465], [10.067, 4.631, 21.991], [8.318, 7.216, 23.095], [8.318, 5.743, 21.704], [-0.37, 9.618, 19.87], [8.383, 3.223, 19.315], [7.275, 6.01, 15.754], [8.26, 5.214, 13.569], [4.891, 2.956, 15.92], [0.801, 9.869, 15.583], [6.636, 6.507, 13.256], [8.423, 3.123, 15.138], [1.406, 6.69, 18.02], [7.0, 10.039, 15.902], [8.171, 1.1, 15.189], [0.304, 8.286, 12.849], [3.903, 2.426, 14.409], [7.62, 4.233, 11.263], [4.61, 6.994, 13.922], [4.513, 8.794, 12.839], [8.077, 8.162, 16.026], [5.203, 1.453, 18.692], [3.989, 6.86, 18.468], [2.76, 5.165, 15.6], [1.012, 3.909, 15.49], [8.403, 4.853, 15.223], [6.209, 2.002, 16.172], [10.071, 5.343, 15.729]]}, "run_times": ["melt and quench of 2 cells with the learned potential PET-MAD, 64 runs (166 atoms): 2,128 to 5,548 s each on 4 vCPUs (AMD EPYC, Intel Xeon).", "r²SCAN relaxation, 127 runs (166 atoms): 118 to 1,987 s each on 16 vCPUs (AMD EPYC, Intel Xeon).", "HSE06 single point, 4 runs (166 atoms): 522 to 996 s each on 16 vCPUs (AMD EPYC, Intel Xeon)."]}